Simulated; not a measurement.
{"formula": "Ti2OsPdSb2", "space_group": "I-42d", "property": "Mössbauer parameters", "of": {"nucleus": "121Sb"}, "method": {"name": "r²SCAN", "program": "dft", "known_error": "In our tests its isomer shifts missed 16 measured ones by 0.5 mm/s on average, and its quadrupole couplings missed 83 measured ones of various elements, three of them Sb's, by 10% in the median."}, "notes": ["The parameters are for atoms at rest. Velocities are for the γ ray of 37.13 keV. The coupling is eQVzz, for the ground level's tabulated quadrupole moment Q of −543 mb (Stone, IAEA, INDC(NDS)-0833, 2021).", "The isomer shift is against InSb, from the density at the nucleus by a straight line that is fitted to the measured shifts of 16 sites. In our tests that line put InSb itself at +0.47 mm/s, and not at zero. How well it ranks similar crystals hasn't been tested.", "Spin–orbit coupling is left out, which can move the gradients at and beside Os and Sb. In our tests it moved some heavy elements' by next to nothing, and Bi's in Bi₂Se₃ by over half.", "Where the asymmetry is near 1, the signs and Vzz's axis say little."], "caution": "The crystal's structure or ground state is in some doubt; see the notes after the results.", "structure": {"cell": {"a": 6.165, "c": 12.3}, "sites": [["Ti", "8d", 0.2396, 0.25, 0.125], ["Os", "4a", 0, 0, 0], ["Pd", "4b", 0, 0, 0.5], ["Sb", "8d", 0.7505, 0.25, 0.125]], "relaxed_in": "r²SCAN", "starting_structure": "a calculated one from the Open Quantum Materials Database"}, "values": {"sites": {"Sb": {"isomer_shift_mm_per_s": 2.66, "quadrupole_coupling_mm_per_s": 1.26, "Vzz_1e21_V_per_m2": -2.87, "asymmetry": 0.96, "Vzz_axis": "at 35° to its shortest bond (to Os)"}}}, "ground_state": {"method": "r²SCAN", "program": "dft", "energy_above_hull_meV_per_atom": 0, "magnetic_order": "none"}, "notes_on_the_results": {"notes": ["By Löwdin's projections, Sb's valence shell holds 1.55 s and 3.73 p electrons, of which the p orbital along the axis of Vzz holds 1.23 electrons, and the two across it 1.25 each on average. These counts move charge from anions to cations, so they compare only between sites with like neighbours, and to about 0.03 electron. In our tests an imbalance of under 0.2 electron followed the gradient poorly. In a few test crystals an s electron was worth about −19 mm/s of shift, and a p electron +1.", "The remaining notes are on the crystal's structure and ground state.", "Without spin–orbit coupling, a narrow gap in r²SCAN of a compound of Sb, Te, Hg or Tl can be too wide as well as too narrow."]}, "run_times": {"this_property": ["r²SCAN single point with electric field gradients (12 atoms, 200 k-points): 31 s on 4 vCPUs (Intel Xeon).", "r²SCAN single point (12 atoms, 200 k-points): 42 s on 4 vCPUs (Intel Xeon).", "Together these used 4.9 vCPU-minutes."]}}